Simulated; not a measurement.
{"formula": "NaSi3BO8", "space_group": "P-1", "property": "formation and cohesive energy", "units": {"formation energy": "eV per atom", "cohesive energy": "eV per atom"}, "notes": ["The measured volume is a single paper's, mostly at room temperature, and other papers' can differ from it by 1 or 2%.", "These energies are for 0 K, without zero-point motion, and without spin–orbit coupling unless their method names it.", "The starting structure is a measured one from the Crystallography Open Database, with 26 atoms in the primitive cell.", "A method without structure_from relaxed the crystal itself. Its time sums all of its runs on this crystal, with any search of magnetic orders. A method with structure_from starts from that ground state, whose runs its time leaves out, and so does one with relaxed_again_from, which then relaxes the crystal by its own method. Runs on elements and free atoms, which many crystals share, are mostly left out too. Machines differ, so like runs' times can differ severalfold. K-points are counted before symmetry."], "calculated": {"the local density approximation": [{"method": "LDA", "program": "our DFT code", "notes": ["Its PAW files were made for PBE, and in tests two programs' LDA formation energies typically differed by 0.01 eV per atom, and by 0.02 in oxides."], "values": {"formation energy": -2.973}, "volume_above_measured_percent": -3.2, "vCPU_hours": 0.35, "longest_run": "Our DFT code, LDA single point with band energies (26 atoms, 36 k-points, bands at 154 k-points): 30 s on 16 vCPUs (Intel Xeon)"}], "GGAs": [{"method": "BLYP", "program": "our DFT code", "values": {"formation energy": -2.711}, "volume_above_measured_percent": 6.2, "vCPU_hours": 0.4, "longest_run": "Our DFT code, BLYP single point with band energies (26 atoms, 36 k-points, bands at 125 k-points): 29 s on 16 vCPUs (Intel Xeon)"}, {"method": "PBE", "program": "our DFT code", "values": {"formation energy": -2.628}, "volume_above_measured_percent": 4.3, "vCPU_hours": 0.3, "longest_run": "Our DFT code, PBE single point (26 atoms, 150 k-points): 23 s on 16 vCPUs (Intel Xeon)"}, {"method": "PBEsol", "program": "our DFT code", "values": {"formation energy": -2.71}, "volume_above_measured_percent": 1.2, "vCPU_hours": 0.39, "longest_run": "Our DFT code, PBEsol single point with band energies (26 atoms, 36 k-points, bands at 155 k-points): 37 s on 16 vCPUs (Intel Xeon)"}, {"method": "revPBE", "program": "our DFT code", "values": {"formation energy": -2.492}, "volume_above_measured_percent": 7.8, "vCPU_hours": 0.24, "longest_run": "Our DFT code, revPBE single point with band energies (26 atoms, 36 k-points, bands at 125 k-points): 17 s on 16 vCPUs (Intel Xeon)"}, {"method": "RPBE", "program": "our DFT code", "values": {"formation energy": -2.482}, "volume_above_measured_percent": 8.4, "vCPU_hours": 0.25, "longest_run": "Our DFT code, RPBE single point (26 atoms, 150 k-points): 13 s on 16 vCPUs (Intel Xeon)"}], "GGAs with dispersion forces": [{"method": "BEEF-vdW", "program": "VASP 6.6.1", "values": {"formation energy": -2.639}, "volume_above_measured_percent": 3.5}, {"method": "optB86b-vdW", "program": "VASP 6.6.1", "values": {"formation energy": -2.753}, "volume_above_measured_percent": 0.8}, {"method": "optB88-vdW", "program": "VASP 6.6.1", "values": {"formation energy": -2.813}, "volume_above_measured_percent": 0.8}, {"method": "PBE+D3", "program": "our DFT code", "values": {"formation energy": -2.676}, "volume_above_measured_percent": 0.9, "vCPU_hours": 0.28, "longest_run": "Our DFT code, PBE+D3 single point with band energies (26 atoms, 36 k-points, bands at 155 k-points): 18 s on 16 vCPUs (Intel Xeon)"}, {"method": "rev-vdW-DF2", "program": "VASP 6.6.1", "values": {"formation energy": -2.745}, "volume_above_measured_percent": 1.0}, {"method": "revPBE+D3", "program": "our DFT code", "values": {"formation energy": -2.582}, "volume_above_measured_percent": 0.7, "vCPU_hours": 0.27, "longest_run": "Our DFT code, revPBE+D3 single point (26 atoms, 36 k-points, spin-polarised): 17 s on 16 vCPUs (Intel Xeon)"}, {"method": "rVV10", "program": "VASP 6.6.1", "values": {"formation energy": -2.733}, "volume_above_measured_percent": 1.6}, {"method": "vdW-DF-cx", "program": "VASP 6.6.1", "values": {"formation energy": -2.709}, "volume_above_measured_percent": 1.4}, {"method": "vdW-DF2", "program": "VASP 6.6.1", "values": {"formation energy": -2.792}, "volume_above_measured_percent": 4.0}, {"method": "vdW-DF3-opt2", "program": "VASP 6.6.1", "values": {"formation energy": -2.775}, "volume_above_measured_percent": 0.3}], "meta-GGAs": [{"method": "LAK", "program": "VASP 6.6.1", "values": {"formation energy": -2.848}, "volume_above_measured_percent": -0.9}, {"method": "MS2", "program": "VASP 6.6.1", "values": {"formation energy": -2.683}, "volume_above_measured_percent": -0.3}, {"method": "revTPSS", "program": "VASP 6.6.1", "notes": ["In our tests this functional took one or more elements, which it isn't run on, to energies that seem too low by over 0.1 eV per atom. A compound could do the same."], "values": {"formation energy": -2.672}, "volume_above_measured_percent": 2.7}, {"method": "r²SCAN", "program": "our DFT code", "values": {"formation energy": -2.863, "cohesive energy": 6.25}, "volume_above_measured_percent": -0.1, "vCPU_hours": 0.27, "longest_run": "Our DFT code, r²SCAN single point with band energies (26 atoms, 36 k-points, bands at 154 k-points): 18 s on 16 vCPUs (Intel Xeon)"}, {"method": "r²SCAN", "program": "VASP 6.6.1", "values": {"formation energy": -2.857, "cohesive energy": 6.22}, "volume_above_measured_percent": -0.4}, {"method": "r²SCAN+D3", "program": "our DFT code", "values": {"formation energy": -2.889}, "volume_above_measured_percent": -1.6, "vCPU_hours": 0.28, "longest_run": "Our DFT code, r²SCAN+D3 single point with band energies (26 atoms, 36 k-points, bands at 29 k-points): 14 s on 16 vCPUs (Intel Xeon)"}, {"method": "r²SCAN+D4", "program": "our DFT code", "values": {"formation energy": -2.892}, "volume_above_measured_percent": -1.3, "vCPU_hours": 0.53, "longest_run": "Our DFT code, r²SCAN+D4 single point with band energies (26 atoms, 36 k-points, bands at 154 k-points): 69 s on 16 vCPUs (Intel Xeon)"}, {"method": "r²SCAN+rVV10", "program": "our DFT code", "values": {"formation energy": -2.899, "cohesive energy": 6.34}, "volume_above_measured_percent": -1.7, "vCPU_hours": 0.33, "longest_run": "Our DFT code, r²SCAN+rVV10 single point (26 atoms, 150 k-points): 28 s on 16 vCPUs (Intel Xeon)"}, {"method": "SCAN", "program": "VASP 6.6.1", "values": {"formation energy": -2.883}, "volume_above_measured_percent": -1.1}], "hybrid functionals": [{"method": "B3LYP", "program": "our DFT code", "values": {"formation energy": -2.863}, "volume_above_measured_percent": 2.8, "vCPU_hours": 0.76, "longest_run": "Our DFT code, B3LYP relaxation (26 atoms, 18 k-points, 6 steps): 55 s on 16 vCPUs (Intel Xeon)"}, {"method": "HSE06", "program": "our DFT code", "values": {"formation energy": -2.762}, "volume_above_measured_percent": 1.2, "vCPU_hours": 0.57, "longest_run": "Our DFT code, HSE06 relaxation (26 atoms, 18 k-points, 5 steps): 30 s on 16 vCPUs (Intel Xeon)"}, {"method": "HSE06+D3", "program": "our DFT code", "values": {"formation energy": -2.804}, "volume_above_measured_percent": -2.2, "vCPU_hours": 0.56, "longest_run": "Our DFT code, HSE06+D3 relaxation (26 atoms, 18 k-points, 5 steps): 30 s on 16 vCPUs (Intel Xeon)"}, {"method": "HSEsol", "program": "our DFT code", "values": {"formation energy": -2.838}, "volume_above_measured_percent": -1.0, "vCPU_hours": 2.2, "longest_run": "Our DFT code, HSEsol relaxation (26 atoms, 18 k-points, 6 steps): 5.8 min on 16 vCPUs (Intel Xeon)"}, {"method": "PBE0", "program": "our DFT code", "values": {"formation energy": -2.767}, "volume_above_measured_percent": 1.2, "vCPU_hours": 0.82, "longest_run": "Our DFT code, PBE0 single point with band energies (26 atoms, 3×3×3 k-mesh, bands at 1 k-point): 42 s on 16 vCPUs (Intel Xeon)"}, {"method": "r²SCAN0", "program": "our DFT code", "values": {"formation energy": -2.93}, "volume_above_measured_percent": -1.6, "vCPU_hours": 0.8, "longest_run": "Our DFT code, r²SCAN0 relaxation (26 atoms, 18 k-points, 5 steps): 65 s on 16 vCPUs (Intel Xeon)"}, {"method": "r²SCANh", "program": "our DFT code", "values": {"formation energy": -2.891}, "volume_above_measured_percent": -0.8, "vCPU_hours": 0.61, "longest_run": "Our DFT code, r²SCANh relaxation (26 atoms, 18 k-points, 5 steps): 45 s on 16 vCPUs (Intel Xeon)"}]}, "without_a_value": [{"methods": ["AM05 in VASP"], "why": "It ran, and gave no value of this that we count. Its report says: Elemental O couldn't be calculated in AM05, so there is no formation energy."}, {"methods": ["OFR2 in VASP"], "why": "Our set-up doesn't run it."}]}